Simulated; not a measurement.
{"material": "amorphous Zn₀.₇Ti₀.₃O₁.₁₁N₀.₁₂ on monolayer MoTe₂", "family": "amorphous insulators on monolayer channels", "design": {"channel": "MoTe2", "host": "Zn", "guest": "Ti", "share": 0.3, "nitrogen": 0.1}, "what": "one periodic stack of amorphous Zn₀.₇Ti₀.₃O₁.₁₁N₀.₁₂ and monolayer MoTe₂, with two interfaces", "formula": "Mo12Ti23Zn54H8N10O89Te24", "method": "A stack is periodic, with one perfect trigonal prismatic sheet of 12 formula units between the two faces of a film of the insulator. The film was melted and quenched alone by the learned potential PET-MAD, with every mass set to 25 u, and four hydrogens on each face, which extra anions balance (two H₂O in an oxide). Restraints kept it within 21 Å, the anions apart, and each hydrogen on an anion near its face. That potential, with D3's dispersion, laid the sheet on the film and set the stack's height. Then r²SCAN+rVV10 relaxed its atoms for up to about eight steps at Γ, and r²SCAN at one other k-point lined up the sheet and the film's middle by the potentials at their atoms. The insulator's edges are medians over 6 cells of the glass alone, which PET-MAD quenched and r²SCAN relaxed. They are from PBE0 with 1/ε∞ of exact exchange, in one snapshot of PET-MAD's zero-point and 300 K vibrations. The sheet is cut from the 2H crystal, as r²SCAN+rVV10 relaxes that. Its edges are the free sheet's in HSE06, each moved as spin–orbit coupling moves r²SCAN's. The code is our DFT code, but for the crystal, the spin–orbit shifts and the glass's ε∞, which are VASP's.", "check_against_measurements": {"summary": "This method failed its check, against 20 barriers for holes by photoemission on MoS₂ and WS₂ of one or more layers. A change of insulator was 1.31 eV off (root mean square), where 0.5 was allowed and predicting no change gives 1.28. The values were 1.0 eV off, and the worst, one each of TiO₂ and ZnO, 2.5 eV. Three changes of channel on silica were 0.95 eV off, against 0.57. Six conduction edges by internal photoemission were from 0.4 eV too low to 1.4 eV too high. These figures are from before hydrogen was tethered to the anions in the melt. The channel's gap, which the barrier for electrons subtracts, is unchecked, as are the density, the permittivity and the bonds.", "properties": {}}, "caveats": ["The barriers rest on the dipoles of the film's faces, which the potential and the assumed amount of hydrogen set, and the standard errors leave that out. The potential feels no long-range field, and nothing keeps a film unpolarised. So a stack's barriers are for the film's middle, between faces whose own can differ by 2 eV. An insulator that is grown on a sheet may meet it quite differently, and its screening of the sheet's gap isn't included.", "A stack has a gap if r²SCAN gives it over 0.3 eV at its one k-point. The others are averaged in, and the mean is unsound if they are the majority.", "By our own rule, a cell is partly crystallised if its cations' strongest Bragg peak is over half a perfect crystal's. Glassy ones have 0.15 to 0.4 of it, and some lie between.", "The hybrid's gaps of these glasses can miss those of real films by about 2 eV either way. Silica's is 9.9 eV against a measured 8.9 (Afanas'ev and Stesmans, 2000).", "The quick quench leaves defects in some films, such as molecules of water, or silicon with under four anions."], "this_stack": {"electron_barrier_ev": 0.703, "hole_barrier_ev": 1.87, "r2scan_gap_at_one_k_point_ev": 1.537}, "mean_of_all_stacks": {"electron_barrier_ev": 0.998, "hole_barrier_ev": 1.577, "percent_with_a_gap": 100.0}, "partly_crystallised": false, "strongest_bragg_peak_of_the_cations": 0.222, "closest_pair_across_without_hydrogen": {"atoms": "Te–Zn", "angstrom": 2.85}, "hydrogens_on_no_anion": 0, "oxygens_with_two_or_more_hydrogens": 0, "quench_ps": 16.2, "structure_from_learned_potential": {"lattice_angstrom": [[12.271, 0.0, 0.0], [-6.135, 10.627, 0.0], [0.0, 0.0, 25.499]], "sites_fractional": [["Mo", 0.1651, 0.6816, 0.0674], ["Te", 0.8338, 0.3491, 0.9952], ["Te", 0.8329, 0.3484, 0.1345], ["Mo", 0.3342, 0.0146, 0.0681], ["Te", 0.001, 0.6833, 0.996], ["Te", 0.9996, 0.6806, 0.1389], ["Mo", 0.1654, 0.1799, 0.0681], ["Te", 0.8346, 0.8476, 0.9982], ["Te", 0.8325, 0.849, 0.1377], ["Mo", 0.3329, 0.5156, 0.0673], ["Te", 0.001, 0.1806, 0.9957], ["Te", 0.9985, 0.1805, 0.1367], ["Mo", 0.4985, 0.8463, 0.0669], ["Te", 0.166, 0.5151, 0.9966], ["Te", 0.1638, 0.5136, 0.1363], ["Mo", 0.5004, 0.3482, 0.0675], ["Te", 0.1674, 0.0144, 0.9984], ["Te", 0.1678, 0.0152, 0.1391], ["Mo", 0.665, 0.6806, 0.0677], ["Te", 0.3301, 0.3462, 0.9985], ["Te", 0.3332, 0.3482, 0.138], ["Mo", 0.833, 0.0153, 0.0663], ["Te", 0.4991, 0.6799, 0.9961], ["Te", 0.4983, 0.6808, 0.1382], ["Mo", 0.6654, 0.1812, 0.0658], ["Te", 0.3311, 0.8462, 0.9971], ["Te", 0.3331, 0.8469, 0.1384], ["Mo", 0.835, 0.5176, 0.0667], ["Te", 0.4981, 0.1805, 0.9963], ["Te", 0.5011, 0.1821, 0.1377], ["Mo", 0.0011, 0.8474, 0.0686], ["Te", 0.6677, 0.5157, 0.997], ["Te", 0.6671, 0.5148, 0.1378], ["Mo", 0.9999, 0.3469, 0.0658], ["Te", 0.6649, 0.0131, 0.9959], ["Te", 0.6659, 0.0151, 0.1359], ["Ti", 0.5764, 0.7866, 0.7906], ["O", 0.6905, 0.0228, 0.4439], ["O", 0.2868, 0.9479, 0.4945], ["O", 0.3082, 0.8016, 0.5755], ["O", 0.4527, 0.3817, 0.613], ["O", 0.2249, 0.8892, 0.7891], ["O", 0.6626, 0.1676, 0.3529], ["O", 0.3914, 0.5251, 0.7066], ["O", 0.0777, 0.2233, 0.7546], ["O", 0.632, 0.891, 0.2516], ["Zn", 0.9598, 0.8138, 0.8329], ["O", 0.4827, 0.6578, 0.3128], ["O", 0.6882, 0.457, 0.832], ["O", 0.1634, 0.2264, 0.4243], ["O", 0.1161, 0.7635, 0.2749], ["O", 0.6244, 0.199, 0.4502], ["Zn", 0.5136, 0.3319, 0.8355], ["Zn", 0.3261, 0.3809, 0.6549], ["N", 0.4302, 0.1962, 0.3117], ["O", 0.5116, 0.7517, 0.5974], ["O", 0.5295, 0.9635, 0.5465], ["O", 0.9838, 0.9197, 0.7715], ["Zn", 0.1086, 0.7117, 0.8009], ["Zn", 0.5195, 0.2724, 0.477], ["N", 0.0151, 0.4468, 0.5688], ["Ti", 0.6712, 0.78, 0.5651], ["O", 0.1045, 0.6583, 0.8733], ["O", 0.0217, 0.392, 0.8745], ["O", 0.9947, 0.1909, 0.331], ["Ti", 0.5804, 0.0388, 0.3953], ["O", 0.5121, 0.0381, 0.7754], ["Zn", 0.2688, 0.9995, 0.8528], ["O", 0.2835, 0.6222, 0.3821], ["Zn", 0.4402, 0.4175, 0.5404], ["Zn", 0.5084, 0.0534, 0.6966], ["O", 0.3293, 0.0081, 0.6144], ["O", 0.278, 0.6275, 0.6548], ["O", 0.6535, 0.708, 0.4056], ["Zn", 0.0192, 0.5439, 0.7191], ["O", 0.27, 0.392, 0.343], ["O", 0.943, 0.6829, 0.7785], ["Ti", 0.7279, 0.9492, 0.7008], ["Zn", 0.4743, 0.2361, 0.6088], ["Zn", 0.8886, 0.4647, 0.597], ["Zn", 0.2776, 0.8354, 0.3021], ["N", 0.1494, 0.3239, 0.6335], ["O", 0.8893, 0.9788, 0.4113], ["O", 0.7567, 0.1826, 0.5667], ["O", 0.0651, 0.0768, 0.6247], ["O", 0.109, 0.4701, 0.3139], ["Zn", 0.3485, 0.0983, 0.376], ["Zn", 0.7145, 0.5992, 0.6532], ["Ti", 0.5241, 0.0701, 0.8439], ["Zn", 0.9827, 0.7156, 0.6151], ["Zn", 0.8717, 0.1193, 0.3862], ["Ti", 0.0871, 0.1907, 0.6832], ["N", 0.1359, 0.5685, 0.7736], ["O", 0.8723, 0.762, 0.6553], ["N", 0.5343, 0.2131, 0.6757], ["Ti", 0.1383, 0.5437, 0.851], ["O", 0.6779, 0.1816, 0.2421], ["O", 0.5905, 0.861, 0.8568], ["O", 0.1488, 0.6754, 0.465], ["Zn", 0.3836, 0.5096, 0.854], ["N", 0.592, 0.4549, 0.4961], ["O", 0.2251, 0.1156, 0.8069], ["O", 0.8991, 0.6463, 0.5488], ["O", 0.9758, 0.3002, 0.2388], ["Ti", 0.3228, 0.3593, 0.4033], ["Ti", 0.1723, 0.9991, 0.6147], ["O", 0.3012, 0.5975, 0.5329], ["Zn", 0.8404, 0.3318, 0.2457], ["Ti", 0.3953, 0.9952, 0.5518], ["O", 0.2641, 0.356, 0.5321], ["O", 0.845, 0.4389, 0.7197], ["Zn", 0.8387, 0.7948, 0.3987], ["O", 0.3619, 0.5007, 0.4453], ["O", 0.4169, 0.7481, 0.7751], ["Zn", 0.7532, 0.0126, 0.8574], ["Zn", 0.2354, 0.089, 0.4857], ["O", 0.8021, 0.7528, 0.8692], ["O", 0.744, 0.9139, 0.6153], ["Zn", 0.6621, 0.5906, 0.855], ["O", 0.4139, 0.99, 0.4048], ["O", 0.612, 0.7749, 0.7112], ["O", 0.8708, 0.4927, 0.2684], ["Ti", 0.2797, 0.8404, 0.4415], ["O", 0.6621, 0.5394, 0.7212], ["Ti", 0.4232, 0.7572, 0.5392], ["O", 0.6667, 0.5281, 0.3016], ["Ti", 0.5021, 0.8256, 0.2993], ["Ti", 0.3043, 0.5616, 0.3149], ["O", 0.6539, 0.6369, 0.5892], ["Zn", 0.4105, 0.7803, 0.8777], ["O", 0.1648, 0.0286, 0.3427], ["Ti", 0.2555, 0.7641, 0.6442], ["Zn", 0.3589, 0.8661, 0.7666], ["Zn", 0.0334, 0.437, 0.383], ["Zn", 0.5352, 0.1319, 0.2883], ["O", 0.3076, 0.6053, 0.8766], ["O", 0.9035, 0.0468, 0.6945], ["Zn", 0.9288, 0.0174, 0.4883], ["N", 0.5449, 0.6226, 0.809], ["O", 0.0617, 0.9617, 0.4734], ["Zn", 0.2775, 0.5832, 0.7385], ["Zn", 0.5889, 0.6034, 0.3413], ["O", 0.3237, 0.7049, 0.2807], ["Zn", 0.9312, 0.268, 0.5568], ["O", 0.4859, 0.1671, 0.5419], ["O", 0.264, 0.4544, 0.2514], ["Zn", 0.7131, 0.5271, 0.5529], ["Zn", 0.6702, 0.0276, 0.6021], ["Ti", 0.7652, 0.3188, 0.414], ["Ti", 0.1467, 0.2205, 0.5697], ["Ti", 0.5188, 0.5228, 0.7495], ["Ti", 0.242, 0.2569, 0.782], ["Zn", 0.0473, 0.2607, 0.8568], ["O", 0.4507, 0.1623, 0.8572], ["Zn", 0.5529, 0.3595, 0.3341], ["O", 0.3688, 0.8734, 0.6896], ["N", 0.0024, 0.1721, 0.5273], ["O", 0.9662, 0.5515, 0.3646], ["O", 0.1512, 0.1935, 0.2524], ["O", 0.4945, 0.4394, 0.3848], ["O", 0.9283, 0.0891, 0.8519], ["Zn", 0.0178, 0.5161, 0.5001], ["O", 0.6479, 0.0273, 0.6773], ["Ti", 0.8218, 0.5558, 0.3237], ["Zn", 0.0709, 0.8511, 0.3257], ["O", 0.7324, 0.9542, 0.7737], ["O", 0.6955, 0.1391, 0.8678], ["Zn", 0.2761, 0.1742, 0.2878], ["O", 0.1287, 0.9298, 0.6809], ["Zn", 0.6698, 0.1126, 0.504], ["N", 0.4278, 0.3549, 0.7732], ["Ti", 0.2744, 0.5931, 0.4509], ["O", 0.8865, 0.2771, 0.4049], ["Zn", 0.4657, 0.6902, 0.6658], ["O", 0.1855, 0.8227, 0.3823], ["O", 0.8337, 0.8495, 0.5286], ["O", 0.5672, 0.8876, 0.3652], ["Zn", 0.1787, 0.4906, 0.5973], ["Zn", 0.6187, 0.8368, 0.4327], ["Zn", 0.9039, 0.9269, 0.6332], ["O", 0.3622, 0.2073, 0.4369], ["N", 0.8932, 0.7072, 0.4476], ["O", 0.2303, 0.3482, 0.8367], ["O", 0.577, 0.762, 0.5048], ["O", 0.8919, 0.7303, 0.3351], ["Zn", 0.9372, 0.0449, 0.7794], ["Zn", 0.1666, 0.991, 0.7508], ["Ti", 0.953, 0.8037, 0.5087], ["O", 0.4001, 0.9291, 0.8742], ["O", 0.2471, 0.2127, 0.7015], ["O", 0.0826, 0.6754, 0.6604], ["O", 0.3908, 0.781, 0.4633], ["Zn", 0.4504, 0.262, 0.7206], ["O", 0.7454, 0.4634, 0.619], ["O", 0.2375, 0.1336, 0.5602], ["O", 0.0976, 0.9194, 0.882], ["O", 0.1113, 0.4488, 0.4526], ["Zn", 0.0242, 0.6858, 0.4144], ["Zn", 0.7919, 0.5136, 0.7732], ["Zn", 0.056, 0.5912, 0.2921], ["Zn", 0.0712, 0.0592, 0.3944], ["O", 0.4515, 0.9466, 0.2917], ["O", 0.7201, 0.4257, 0.3778], ["Zn", 0.5541, 0.5612, 0.4498], ["Zn", 0.1153, 0.3036, 0.4776], ["Zn", 0.7004, 0.3458, 0.6811], ["O", 0.8456, 0.4328, 0.4676], ["Zn", 0.7619, 0.5322, 0.4535], ["Ti", 0.0867, 0.3079, 0.2845], ["O", 0.0757, 0.8717, 0.5724], ["O", 0.4894, 0.4487, 0.887], ["Zn", 0.9553, 0.7909, 0.7204], ["H", 0.6821, 0.8524, 0.2451], ["H", 0.0773, 0.1109, 0.2543], ["H", 0.6929, 0.1114, 0.2435], ["H", 0.2524, 0.4946, 0.221], ["H", 0.4664, 0.4137, 0.9218], ["H", 0.8132, 0.7824, 0.9049], ["H", 0.082, 0.9887, 0.8862], ["H", 0.7637, 0.2253, 0.8676]]}, "structure_after_r2scan": {"lattice_angstrom": [[12.271, 0.0, 0.0], [-6.135, 10.627, 0.0], [0.0, 0.0, 25.499]], "sites_fractional": [["Mo", 0.1626, 0.6563, 0.0662], ["Te", 0.8468, 0.3398, 0.0014], ["Te", 0.8476, 0.3415, 0.1289], ["Mo", 0.3487, 0.0207, 0.0673], ["Te", 0.0135, 0.6742, 0.9922], ["Te", 0.0136, 0.6723, 0.1412], ["Mo", 0.1652, 0.1563, 0.0678], ["Te", 0.8477, 0.8376, 0.0042], ["Te", 0.8477, 0.8392, 0.1322], ["Mo", 0.3469, 0.521, 0.068], ["Te", 0.0145, 0.1714, 0.9931], ["Te", 0.0124, 0.1707, 0.1401], ["Mo", 0.5286, 0.8377, 0.0681], ["Te", 0.1797, 0.5038, 0.9936], ["Te", 0.1765, 0.5052, 0.1391], ["Mo", 0.5303, 0.3389, 0.0677], ["Te", 0.183, 0.0065, 0.9947], ["Te", 0.1822, 0.0063, 0.1413], ["Mo", 0.6641, 0.6561, 0.0682], ["Te", 0.3462, 0.3379, 0.0053], ["Te", 0.3477, 0.3384, 0.133], ["Mo", 0.8472, 0.0202, 0.0667], ["Te", 0.5137, 0.6722, 0.9944], ["Te", 0.5126, 0.6713, 0.142], ["Mo", 0.6649, 0.1572, 0.0668], ["Te", 0.3475, 0.8362, 0.0029], ["Te", 0.3446, 0.8372, 0.1318], ["Mo", 0.8482, 0.5239, 0.0668], ["Te", 0.5142, 0.1727, 0.9935], ["Te", 0.5142, 0.1716, 0.141], ["Mo", 0.0308, 0.8389, 0.0676], ["Te", 0.6814, 0.5067, 0.994], ["Te", 0.6815, 0.5056, 0.1416], ["Mo", 0.0279, 0.3373, 0.0665], ["Te", 0.6796, 0.0038, 0.9939], ["Te", 0.6814, 0.0065, 0.1402], ["Ti", 0.56, 0.7926, 0.7899], ["O", 0.6911, 0.0212, 0.4407], ["O", 0.2911, 0.9565, 0.4928], ["O", 0.3065, 0.807, 0.575], ["O", 0.4434, 0.3773, 0.6134], ["O", 0.2078, 0.8816, 0.7869], ["O", 0.6567, 0.1583, 0.3504], ["O", 0.3865, 0.5268, 0.7067], ["O", 0.0779, 0.2255, 0.7581], ["O", 0.6516, 0.8659, 0.2562], ["Zn", 0.9371, 0.8175, 0.8292], ["O", 0.4841, 0.652, 0.3153], ["O", 0.6923, 0.4895, 0.8356], ["O", 0.1703, 0.2206, 0.4297], ["O", 0.1327, 0.772, 0.2747], ["O", 0.6179, 0.1922, 0.4477], ["Zn", 0.5212, 0.3564, 0.8387], ["Zn", 0.3213, 0.3792, 0.657], ["N", 0.4394, 0.1975, 0.3079], ["O", 0.5075, 0.7554, 0.5971], ["O", 0.5272, 0.9668, 0.5443], ["O", 0.9841, 0.9323, 0.7689], ["Zn", 0.0898, 0.7038, 0.7968], ["Zn", 0.5174, 0.2711, 0.477], ["N", 0.0104, 0.4455, 0.5688], ["Ti", 0.6659, 0.7802, 0.5659], ["O", 0.0961, 0.664, 0.8704], ["O", 0.0191, 0.3975, 0.8768], ["O", 0.0015, 0.1855, 0.3354], ["Ti", 0.5744, 0.0341, 0.3937], ["O", 0.4969, 0.0335, 0.7755], ["Zn", 0.2342, 0.9642, 0.8561], ["O", 0.2843, 0.6218, 0.3817], ["Zn", 0.4332, 0.4168, 0.5411], ["Zn", 0.5, 0.0542, 0.6974], ["O", 0.3297, 0.0192, 0.6133], ["O", 0.2727, 0.6267, 0.654], ["O", 0.6566, 0.7112, 0.4064], ["Zn", 0.0073, 0.5371, 0.7179], ["O", 0.2679, 0.3886, 0.3472], ["O", 0.931, 0.6913, 0.7776], ["Ti", 0.7209, 0.9531, 0.7013], ["Zn", 0.4728, 0.2369, 0.6104], ["Zn", 0.8834, 0.4671, 0.5955], ["Zn", 0.3005, 0.8438, 0.2647], ["N", 0.1437, 0.3225, 0.6372], ["O", 0.8992, 0.983, 0.4088], ["O", 0.7539, 0.1811, 0.5645], ["O", 0.0637, 0.0772, 0.6269], ["O", 0.1111, 0.4688, 0.3147], ["Zn", 0.3502, 0.1005, 0.3723], ["Zn", 0.7092, 0.603, 0.6543], ["Ti", 0.5166, 0.0735, 0.8442], ["Zn", 0.9739, 0.7125, 0.6171], ["Zn", 0.8587, 0.1128, 0.3883], ["Ti", 0.0849, 0.1907, 0.6862], ["N", 0.1247, 0.5642, 0.7726], ["O", 0.8668, 0.7658, 0.655], ["N", 0.5262, 0.2151, 0.6788], ["Ti", 0.1307, 0.5476, 0.8502], ["O", 0.6949, 0.1967, 0.2411], ["O", 0.5651, 0.8737, 0.8539], ["O", 0.1506, 0.6726, 0.465], ["Zn", 0.3746, 0.5179, 0.8554], ["N", 0.5849, 0.4524, 0.4973], ["O", 0.2289, 0.1144, 0.8124], ["O", 0.8919, 0.6379, 0.5509], ["O", 0.9788, 0.2956, 0.2417], ["Ti", 0.3297, 0.3593, 0.4058], ["Ti", 0.1689, 0.9979, 0.6141], ["O", 0.2986, 0.6009, 0.5316], ["Zn", 0.8566, 0.3491, 0.2404], ["Ti", 0.3947, 0.0016, 0.5509], ["O", 0.2568, 0.3587, 0.5357], ["O", 0.834, 0.4383, 0.7241], ["Zn", 0.8465, 0.8004, 0.3997], ["O", 0.3657, 0.5018, 0.4466], ["O", 0.4025, 0.7471, 0.7693], ["Zn", 0.7421, 0.0122, 0.8558], ["Zn", 0.2237, 0.0924, 0.4789], ["O", 0.7861, 0.7849, 0.8681], ["O", 0.7386, 0.9155, 0.6164], ["Zn", 0.6545, 0.6147, 0.8579], ["O", 0.4056, 0.9816, 0.3983], ["O", 0.6045, 0.7798, 0.7114], ["O", 0.8879, 0.5066, 0.2678], ["Ti", 0.2744, 0.8445, 0.4409], ["O", 0.6537, 0.5431, 0.7221], ["Ti", 0.4202, 0.7618, 0.5384], ["O", 0.6758, 0.5342, 0.3019], ["Ti", 0.5105, 0.8189, 0.2963], ["Ti", 0.3077, 0.5603, 0.3174], ["O", 0.6455, 0.6346, 0.5896], ["Zn", 0.3891, 0.7932, 0.8821], ["O", 0.173, 0.0401, 0.3381], ["Ti", 0.2474, 0.7616, 0.6427], ["Zn", 0.3453, 0.8658, 0.7642], ["Zn", 0.0336, 0.4387, 0.3837], ["Zn", 0.5439, 0.1319, 0.2841], ["O", 0.3002, 0.6167, 0.8755], ["O", 0.898, 0.0534, 0.6951], ["Zn", 0.9366, 0.0165, 0.4857], ["N", 0.5326, 0.6312, 0.8094], ["O", 0.0558, 0.9493, 0.4793], ["Zn", 0.2666, 0.5821, 0.7359], ["Zn", 0.5961, 0.6043, 0.3432], ["O", 0.3318, 0.699, 0.2767], ["Zn", 0.9292, 0.2667, 0.5558], ["O", 0.4885, 0.1734, 0.5425], ["O", 0.2661, 0.4443, 0.2551], ["Zn", 0.7035, 0.5226, 0.5552], ["Zn", 0.6661, 0.0291, 0.602], ["Ti", 0.762, 0.3165, 0.4133], ["Ti", 0.14, 0.2168, 0.5709], ["Ti", 0.5113, 0.5277, 0.7511], ["Ti", 0.2382, 0.2548, 0.7884], ["Zn", 0.0382, 0.2631, 0.8571], ["O", 0.4876, 0.1949, 0.8549], ["Zn", 0.5593, 0.3616, 0.332], ["O", 0.3582, 0.8744, 0.687], ["N", 0.9993, 0.1686, 0.5269], ["O", 0.9741, 0.5588, 0.3653], ["O", 0.1544, 0.1932, 0.2534], ["O", 0.4989, 0.4387, 0.3844], ["O", 0.9191, 0.0917, 0.8521], ["Zn", 0.0183, 0.5154, 0.5001], ["O", 0.6399, 0.0295, 0.6769], ["Ti", 0.8325, 0.5635, 0.3231], ["Zn", 0.0889, 0.8585, 0.3276], ["O", 0.7227, 0.957, 0.7744], ["O", 0.6877, 0.1373, 0.8687], ["Zn", 0.2877, 0.1798, 0.2835], ["O", 0.1285, 0.9303, 0.681], ["Zn", 0.6678, 0.11, 0.5019], ["N", 0.4222, 0.3611, 0.7766], ["Ti", 0.2742, 0.5957, 0.4521], ["O", 0.8839, 0.278, 0.4009], ["Zn", 0.4605, 0.6922, 0.6655], ["O", 0.1627, 0.8351, 0.3938], ["O", 0.8297, 0.8493, 0.5312], ["O", 0.5615, 0.8848, 0.3626], ["Zn", 0.1711, 0.485, 0.5994], ["Zn", 0.6117, 0.8332, 0.4319], ["Zn", 0.899, 0.9317, 0.6333], ["O", 0.3662, 0.2077, 0.4339], ["N", 0.8808, 0.7003, 0.4503], ["O", 0.225, 0.348, 0.8416], ["O", 0.5755, 0.7644, 0.5049], ["O", 0.9047, 0.7362, 0.336], ["Zn", 0.9291, 0.0502, 0.7796], ["Zn", 0.1679, 0.0009, 0.751], ["Ti", 0.9449, 0.7986, 0.5116], ["O", 0.3752, 0.9419, 0.8771], ["O", 0.2437, 0.2087, 0.7056], ["O", 0.0747, 0.6701, 0.6606], ["O", 0.3911, 0.7822, 0.4622], ["Zn", 0.4397, 0.2615, 0.724], ["O", 0.7405, 0.464, 0.6216], ["O", 0.2242, 0.1279, 0.5566], ["O", 0.0672, 0.9094, 0.8826], ["O", 0.1115, 0.4478, 0.4522], ["Zn", 0.0142, 0.681, 0.4198], ["Zn", 0.7822, 0.5217, 0.7735], ["Zn", 0.071, 0.601, 0.2957], ["Zn", 0.0719, 0.0949, 0.3749], ["O", 0.4724, 0.9457, 0.2738], ["O", 0.7257, 0.4252, 0.3755], ["Zn", 0.5566, 0.5662, 0.4513], ["Zn", 0.116, 0.3043, 0.4781], ["Zn", 0.6917, 0.3475, 0.6841], ["O", 0.8406, 0.4272, 0.4675], ["Zn", 0.7537, 0.5261, 0.4554], ["Ti", 0.0913, 0.308, 0.2863], ["O", 0.0743, 0.8643, 0.5744], ["O", 0.4867, 0.4678, 0.8903], ["Zn", 0.9593, 0.8025, 0.7185], ["H", 0.6867, 0.8121, 0.2503], ["H", 0.0828, 0.1088, 0.2556], ["H", 0.7142, 0.1293, 0.2419], ["H", 0.2578, 0.4846, 0.2239], ["H", 0.4586, 0.4285, 0.9244], ["H", 0.8126, 0.8094, 0.9042], ["H", 0.0612, 0.9848, 0.8861], ["H", 0.7499, 0.2252, 0.8728]]}, "definitions": "The barrier for holes is the channel's valence edge less the insulator's, and that for electrons is the insulator's conduction edge less the channel's. By our own rule, the glass's valence edge passes over one filled level for every 20 anions, which in oxides usually puts it 0.2 to 0.7 eV under the highest, and with nitrogen can put it further. Its conduction edge passes over up to as many empty levels that are spread over fewer than ten atoms.", "run_times": ["r²SCAN and HSE06 on the channel in our DFT code, 2 runs (3 to 12 atoms): 17 to 235 s each on 16 vCPUs (AMD EPYC, Intel Xeon).", "melt, quench and vibrations of the glass with PET-MAD, 6 runs (127 atoms): 1,674 to 3,552 s each on 4 vCPUs (AMD EPYC, Intel Xeon).", "r²SCAN relaxation of the glass in our DFT code, 6 runs (127 atoms): 300 to 844 s each on 16 vCPUs (AMD EPYC, Intel Xeon).", "levels of the glass in our DFT code, once with HSE06 and twice with dielectric-dependent PBE0, 6 runs (127 atoms): 489 to 1,199 s each on 16 vCPUs (AMD EPYC, Intel Xeon).", "melt and quench of the film with PET-MAD, 16 runs (184 atoms): 2,825 to 3,711 s each on 4 vCPUs (AMD EPYC).", "relaxation of the sheet on the film with PET-MAD and D3, 16 runs (220 atoms): 609 to 1,200 s each on 4 vCPUs (AMD EPYC).", "r²SCAN+rVV10 relaxation of the stack in our DFT code, 16 runs (220 atoms): 137 to 630 s each on 16 vCPUs (AMD EPYC, Intel Xeon)."]}